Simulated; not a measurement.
{"formula": "CaMg14TiO16", "space_group": "Pmmm", "property": "orbital make-up of the electronic states", "method": {"name": "r²SCAN+U (U = 1.4 eV on Ti), with Löwdin's projections of the states", "program": "our DFT code", "known_error": "In our tests on eleven compounds of Cr to Ni, VASP's U, which acts on other orbitals than our DFT code's, gave the d states 1 to 9 points more of the valence edge, in one made the lowest empty state another band's, and moved the d states' centre up by up to 0.4 eV and the anion's p down by up to 0.6 in the five where those were compared, while another choice of orbitals often changes a share by 10 to 60% of itself."}, "notes": ["Our DFT code projects the states on free atoms' orbitals, made orthogonal by Löwdin's method, and our own script averages over energy, so counts and shares are approximate.", "A shell's centre is the mean energy of the middle 80% of its filled states, over all its element's atoms, and its marks are the means around their 10% and 90% points. Its count includes its share of the bonds, so a formally empty shell has one too.", "What a shell has below the lowest energy that is counted, as in the 2s bands of N, O and F, is left out, so its count can be short.", "Energies are from the valence-band top, and states are counted down to −12 eV. A shell may have gaps between its marks, so its centre is a mean and needn't be a level. Weight in a distant band can pull a mark far out, and the centre too.", "The U lowers the filled states of the shell that it acts on and raises the empty ones, so these figures depend on its size.", "The shares of the highest filled and the lowest empty state are means over any states that are degenerate with them. Those within 0.3 eV can differ, since a flatter band nearby can outweigh that state.", "The empty d shell of Ca is projected on for the shares, and not for the counts.", "The d shell of Ca is wide enough to take in part of the neighbours' states, so its weight in the filled states can be too high.", "The remaining notes are on the crystal's structure and ground state.", "In our tests on oxides, the gap in r²SCAN with a U missed measured ones by 0.5 eV on average, and was about as often too wide as too narrow.", "r²SCAN+U can choose the wrong magnetic order, or give one to a crystal that really has none."], "caution": "Some of these results are doubtful; see the notes after them.", "values": {"filled_shells": {"Ti 3d": {"electrons_per_atom": 2.7, "centre_eV": -1.91, "lower_mark_eV": -7.3, "upper_mark_eV": 0.0}, "O 2p": {"electrons_per_atom": 5.5, "centre_eV": -6.0, "lower_mark_eV": -7.8, "upper_mark_eV": -4.8}}, "shares_within_0.3_eV_of_the_valence_band_top_percent": {"Ti 3d": 86, "O 2p": 10, "Ca 3d": 1, "the rest": 2}, "shares_within_0.3_eV_of_the_conduction_band_bottom_percent": {"O 2p": 3, "the rest": 97}, "shares_of_the_highest_filled_state_percent": {"Ti 3d": 86, "O 2p": 10, "Ca 3d": 1, "the rest": 3}, "shares_of_the_lowest_empty_state_percent": {"the rest": 100}}, "structure": {"cell": {"a": 4.278, "b": 8.544, "c": 8.547}, "sites": [["Ca", "1a", 0, 0, 0], ["Mg", "1e", 0, 0.5, 0], ["Mg", "1g", 0, 0.5, 0.5], ["Mg", "2o", 0.5, 0.2568, 0], ["Mg", "2p", 0.5, 0.253, 0.5], ["Mg", "2s", 0.5, 0, 0.2515], ["Mg", "2t", 0.5, 0.5, 0.2508], ["Mg", "4u", 0, 0.255, 0.2532], ["Ti", "1c", 0, 0, 0.5], ["O", "1b", 0.5, 0, 0], ["O", "1d", 0.5, 0, 0.5], ["O", "1f", 0.5, 0.5, 0], ["O", "1h", 0.5, 0.5, 0.5], ["O", "2m", 0, 0.2642, 0], ["O", "2n", 0, 0.2622, 0.5], ["O", "2q", 0, 0, 0.2573], ["O", "2r", 0, 0.5, 0.2508], ["O", "4v", 0.5, 0.2494, 0.2501]], "relaxed_in": "r²SCAN+U (U = 1.4 eV on Ti)", "starting_structure": "a calculated one from the Alexandria database"}, "ground_state": {"method": "r²SCAN+U", "program": "our DFT code", "energy_above_hull_meV_per_atom": 70, "magnetic_order": "antiferromagnetic"}, "notes_on_the_results": {"notes": ["The rest of the states lies in shells that aren't named, such as most elements' outer s, or in no orbital, as between the atoms. At the conduction-band bottom it is so large that the named shells are a poor description. Most metals' empty p shells aren't projected on, so their neighbours' counts and shares take in part of that weight.", "The remaining notes are on the crystal's structure and ground state.", "The lowest calculated mixture of competing phases rests on the fitted energy of Ti, with which that metal's compounds are usually off by 0.1 eV for each of its atoms, and seldom by over 0.3. Alloys and other metal-rich compounds of Ti are left out in r²SCAN+U, and one of them might lower the mixture.", "The electrons with a U may settle in several states, and this is the lowest that a search found in this cell."]}, "run_times": {"this_property": ["Our DFT code, r²SCAN+U single point with density of states, 2 runs (64 atoms, 48 k-points, 448-point k-mesh for the density of states, spin-polarised): 4.0 to 4.2 min each on 16 vCPUs (AMD EPYC).", "Of these, the runs added for the analysis of the shells (methods run: r²SCAN+U) used 63 vCPU-minutes.", "Of these, the runs added for the analysis of the band edges (methods run: r²SCAN+U) used 68 vCPU-minutes.", "A calculation may also rest on runs that weren't added for it."]}}